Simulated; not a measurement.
{"formula": "NiPd5Zn6", "space_group": "Cmmm", "property": "optical response and colour of a metal", "method": {"name": "r²SCAN", "program": "dft", "known_error": "In our tests on 21 metals, its reflectance near 633 nm missed the measured one by 4 percentage points in the median, but by 19 to 28 in copper, TiN and AuAl₂, and in an earlier test by 38 in VN."}, "notes": ["The spectrum is that of independent particles, without local fields or spin–orbit coupling. The free electrons' damping isn't calculated, but taken as 0.1 eV. The transitions between bands are smeared by 0.1 eV, and their lifetimes, which would smooth peaks and dips, are left out.", "A reflectance is a flat surface's at normal incidence, and the colour is that of its mirror reflection in daylight. They and ε are means over polarisations. The film is free-standing and has that mean ε, and the sunlight is AM1.5G. The sphere is far smaller than the wavelength, and a value for a range is a mean over photon energy.", "The lowest plasmon is taken as the first energy at which ε₁ rises through zero with an ε₂ under 2, or under 5 if that zero is sharp."], "structure": {"cell": {"a": 4.04, "b": 12.128, "c": 6.642}, "sites": [["Ni", "2a", 0, 0, 0], ["Pd", "2d", 0, 0, 0.5], ["Pd", "4i", 0, 0.3358, 0], ["Pd", "4j", 0, 0.3327, 0.5], ["Zn", "4l", 0, 0.5, 0.2439], ["Zn", "8n", 0, 0.1635, 0.2454]], "relaxed_in": "r²SCAN", "starting_structure": "a calculated one from the Alexandria database"}, "values": {"unscreened_plasma_energy_of_free_electrons_eV": 6.98, "least_unscreened_plasma_energy_over_polarisations_eV": 5.97, "polarisation_of_plasmon_and_onset": "along c", "lowest_plasmon_eV": null, "interband_onset_eV": null, "reflectance_percent": {"450 nm": 51, "550 nm": 57, "633 nm": 62, "650 nm": 63}, "permittivity_at_633_nm": {"ε1": -7.3, "ε2": 12}, "interband_ε2": {"0.5 eV": 16, "0.75 eV": 14, "1 eV": 15, "1.25 eV": 14, "1.5 eV": 13, "2 eV": 11, "3 eV": 8.7, "5 eV": 7.2}, "plasmonic_quality_−ε1/ε2_at_633_nm": 0.61, "colour_CIELAB": {"L*": 80, "a*": 1, "b*": 5, "C*": 5}, "sunlight_absorbed_by_an_opaque_piece_percent": 33, "daylight_through_a_10_nm_film_percent": 35, "width_of_hyperbolic_range_eV": 0.0, "absorption_of_a_small_sphere_in_water_um2_per_um3": {"400 to 700 nm": 24, "700 to 1350 nm": 5.2}, "mean_interband_ε2_from_800_to_2500_nm": 14}, "ground_state": {"method": "r²SCAN", "program": "dft", "energy_above_hull_meV_per_atom": 17, "magnetic_order": "none"}, "notes_on_the_results": {"notes": ["The free electrons' plasma energy is 6.98 eV (6.0 along a, 6.0 along b and 8.6 along c). The plasmon is given for light polarised along c, where the crystal conducts best. That polarisation's ε₁ first rises through zero at 4.21 eV, but with an ε₂ of 6.4 that is too damped to count as a plasmon. That polarisation has no plasmon up to 24 eV.", "For light polarised along c, the ε₂ of the transitions between bands is already over 1 at 0.3 eV, the lowest energy that is looked at, so no onset is given.", "At 633 nm, by axis, ε is −4.5 + 13i along a, −4.8 + 13i along b and −13 + 9.4i along c. Depending on the polarisation, it reflects 55% along a, 56% along b and 74% along c, a contrast of 19 points.", "The absorption of a small sphere of it in water has no strong, clear peak between 0.5 and 5 eV, but rises to 57 μm² per μm³ by 5 eV. The sphere's plasmon needs ε₁ near −3.5 and a small ε₂.", "From 4.45 eV to 5.26 eV, ε₁ is negative for one polarisation and positive for another, and that is the widest of several such stretches. But to count as hyperbolic it has to be larger in size than ε₂ in both, and no such range is 0.05 eV wide. Within that stretch it comes nearest at 4.84 eV, where ε is 2.1 + 6.8i along a, 2.2 + 6.8i along b and −1.3 + 6.4i along c."]}, "run_times": {"this_property": ["r²SCAN single point with independent-particle optics (12 atoms, 384 k-points, 174 bands, k·p interpolation between the k-points): 3.9 min on 4 vCPUs (AMD EPYC)."]}}